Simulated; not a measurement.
{"formula": "CsLiWO4", "space_group": "Cc", "property": "spin–orbit splittings at the band edges", "method": {"name": "r²SCAN with spin–orbit coupling", "program": "dft", "known_error": "In our tests on 11 semiconductors with no atom heavier than tellurium, r²SCAN's split-off energies were typically 5% under the measured ones (in Carrier and Wei, arXiv:cond-mat/0403409), while its gaps are usually too narrow, and its spin splittings have had only one test against measurement (Sakano et al., arXiv:1205.3005)."}, "notes": ["The bands, and so the gap, were made self-consistent with spin–orbit coupling, with no atom moved.", "The remaining notes are on the crystal's structure and ground state.", "In a wide-gap oxide of Ti, V, Nb, Ta, Mo or W, the gap in r²SCAN is typically 0 to 15% below the measured edge of absorption, by our tests."], "values": {"r²SCAN_gap_without_the_coupling_eV": 5.33, "r²SCAN_gap_with_the_coupling_eV": 5.33, "valence_top_at": "Γ", "conduction_bottom_at": "Γ", "valence_spin_splitting_meV": 0, "valence_spin_splitting_coefficient_α_eV_Å": "under 0.05", "conduction_spin_splitting_meV": 0, "conduction_spin_splitting_coefficient_α_eV_Å": "under 0.05"}, "structure": {"cell": {"a": 10.136, "b": 5.877, "c": 10.285, "beta": 110.13}, "sites": [["Cs", "4a", 0, 0.2359, 0], ["Li", "4a", 0.1209, 0.2444, 0.3725], ["W", "4a", 0.246, 0.2515, 0.7477], ["O", "4a", 0.1415, 0.0409, 0.7902], ["O", "4a", 0.1963, 0.4745, 0.2879], ["O", "4a", 0.2193, 0.2356, 0.5678], ["O", "4a", 0.4264, 0.2056, 0.8448]], "relaxed_in": "r²SCAN", "starting_structure": "a calculated one from the Open Quantum Materials Database"}, "ground_state": {"method": "r²SCAN", "program": "dft", "energy_above_hull_meV_per_atom": 0, "magnetic_order": "none"}, "notes_on_the_results": {"notes": ["Without the coupling, neither edge is a threefold level that lies clear of the other bands, so no split-off energy is given.", "Spins at the valence edge: the band's two branches lie within 1 meV of each other. Near Γ they have no splitting that is linear in k, or one with a coefficient under 0.05 eV Å. The fit gives about 0.026, which is too small to be resolved here.", "Spins at the conduction edge: the band's two branches lie within 1 meV of each other. Near Γ they have no splitting that is linear in k, or one with a coefficient under 0.05 eV Å. The fit gives about 0.009, which is too small to be resolved here."]}, "run_times": {"this_property": ["r²SCAN+SOC single point with band energies (14 atoms, 32 k-points, with a search for the band edges over many further k-points): 61 s on 16 vCPUs (Intel Xeon)."]}}